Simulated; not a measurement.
{"material": "Se in Au", "family": "solutes and stacking faults in silver and gold", "design": {"metal": "Au", "solute": "Se"}, "subject": "A solute's effect on the intrinsic stacking fault of an fcc metal", "method": "The DFT code: r²SCAN with PAW at 420 eV and Gaussian smearing of 0.2 eV, extrapolated to none. Periodic stacks of six close-packed layers of four atoms, with and without an intrinsic fault, have their atoms relaxed in a fixed cell, on a mesh of 15×15×5 k-points, or 17×17×6 in Cu. A solute's volume comes from the stress in a cube of 108 atoms, which the learned potential PET-OMat relaxes first. It has 6×6×6 k-points, or 3×3×3 where a solute off centre leaves too little symmetry, which moved three solutes' volumes by 0.3 to 0.8 Å³. Solutes from Ti to Co, Nb to Ru and Ta to Os are given a starting spin. If PET-OMat finds that a rattle lowers any stack with the solute, all four start from its rattled minima. Those stacks, and the ones with spin in Ag or Au, have 11×11×4 k-points, or 13×13×5 in Cu.", "check_against_measurements": {"summary": "Six pure metals' faults were compared with the medians of electron microscopy's values (among them Cockayne 1971, Stobbs 1971, Jenkins 1972, Carter 1977, Mills 1989 and Balk 2001), and the ratio between two of them was about 30% off. Five solutes' slopes were 1.6 mJ/m² off for each at.%, against 2.7 for predicting no change: Sn in Ag (Ruff 1967), and in Cu, where ours were all steeper, Al (Carter 1977 and others), Mn (Phil. Mag. A 56, 161, 1987), Zn (Howie 1961) and Ge (J. Phys. Soc. Japan 18 Suppl. II, 118, 1963), the last two being single alloys of 8 to 10 at.% that we set against other studies' pure Cu. A sixth, Mg in Al (Kritzinger 1967), whose measured change is within its own error, was missed by 36. Those slopes took the pure metal as the zero. After tests in thicker stacks the third layer replaced it, and the same five are then 0.95 mJ/m² off, which is no fresh test. Differences between solutes were tested only within Cu, while nothing checks a solute in Au or the added volume.", "properties": {"slope of the stacking-fault energy": {"bar": "missed, with an error of 1.6 mJ/m² on five solutes in Cu and Ag, which is just at the bar and beats the 2.7 of predicting no change, though counting an imprecise measurement in Al would make both about 15, and the slope's zero has since been changed", "least_change_taken_as_resolved": "2.4 mJ/m² per at.%"}}}, "limits": "All is at 0 K. The solute takes the place of a metal atom and lies at random, so it doesn't gather at the fault, and whether it would dissolve or precipitate isn't tested. Each solute has six images of itself two bond lengths away in its layer, with their spins parallel. The third layer is the slope's zero, which leaves out whatever the solute does from afar, as by swelling the lattice. For six solutes in Cu, five of them picked since their third layer lay far from the pure metal's value, stacks of twelve layers gave slopes within 1.0 mJ/m² of these with their own farthest layer as the zero, and within 2.6 with the pure metal as the zero. All four slopes that were checked in Cu were 0.4 to 1.2 mJ/m² too negative, so the sign of a slope smaller than that is unsure. A solute with spin starts from one state in each cell, and no lower one is sought. In the DFT code, another start lowered the unrelaxed stack with the solute beside the fault by 0.04 to 0.06 eV for Ti in Ag, by 0.02 for V in Au, and by under 0.01 for six other pairs. There 0.01 eV is 0.4 mJ/m² in the slope, so the sign of Ti's in Ag is unsure.", "values": [{"property": "volume that one dissolved atom adds", "value": 5.258, "unit": "Å³"}, {"property": "stacking-fault energy of the pure metal", "value": 32.428, "unit": "mJ/m²"}, {"property": "slope of the stacking-fault energy", "value": -6.453, "unit": "mJ/m² per at.%"}], "report": "Au is fcc here, with a = 4.124 Å and a bulk modulus of 153 GPa.\nIn the grain, Se (in place of one Au, 12 neighbours at 2.79–3.13 Å and the next at 3.91) changes the volume by +5.26 Å³, or +30% of one Au atom's. The learned potential PET-OMat relaxed that cell, and r²SCAN relaxed it further.\nAt 0 K, the intrinsic stacking fault of pure Au costs 32.4 mJ/m². With Se as a quarter of the first, second or third layer from the fault, it costs -12.1, 15.2 or 41.9. In so thin a stack the solute's images can shift all three alike, so the third is taken as the zero. A random solution has the first two's differences from it on both sides of the fault, so each at.% changes the fault's energy by -6.45 mJ/m².\nIn the learned potential PET-OMat a rattle lowers at least one of the stacks with Se, so DFT relaxed all four from that potential's rattled minima. Se ends 0.31 Å from the centre of its neighbours with no fault, and 0.23, 0.26 and 0.29 Å with one.", "cells": [{"cell": "clean grain", "k_mesh": [3, 3, 3], "energy_eV": -1421658.6467192245, "stress_GPa": [[0.0945, -0.0, -0.0], [-0.0, 0.0945, 0.0], [-0.0, 0.0, 0.0945]], "total_site_moment_bohr_magnetons": 0.0, "start_made_by": "the ideal lattice", "start_angstrom": {"symbols": ["Au", "Au", "Au", "Au", "Au", "Au", "Au", "Au", "Au", "Au", "Au", "Au", "Au", "Au", "Au", "Au", "Au", "Au", "Au", "Au", "Au", "Au", "Au", "Au", "Au", "Au", "Au", "Au", "Au", "Au", "Au", "Au", "Au", "Au", "Au", "Au", "Au", "Au", "Au", "Au", "Au", "Au", "Au", "Au", "Au", "Au", "Au", "Au", "Au", "Au", "Au", "Au", "Au", "Au", "Au", "Au", "Au", "Au", "Au", "Au", "Au", "Au", "Au", "Au", "Au", "Au", "Au", "Au", "Au", "Au", "Au", "Au", "Au", "Au", "Au", "Au", "Au", "Au", "Au", "Au", "Au", "Au", "Au", "Au", "Au", "Au", "Au", "Au", "Au", "Au", "Au", "Au", "Au", "Au", "Au", "Au", "Au", "Au", "Au", "Au", "Au", "Au", "Au", "Au", "Au", "Au", "Au", "Au"], "cell": [[12.3729, 0.0, 0.0], [0.0, 12.3729, 0.0], [0.0, 0.0, 12.3729]], "positions": [[0.0, 0.0, 0.0], [0.0, 2.06215, 2.06215], [2.06215, 0.0, 2.06215], [2.06215, 2.06215, 0.0], [0.0, 0.0, 4.1243], [0.0, 2.06215, 6.18645], [2.06215, 0.0, 6.18645], [2.06215, 2.06215, 4.1243], [0.0, 0.0, 8.2486], [0.0, 2.06215, 10.31075], [2.06215, 0.0, 10.31075], [2.06215, 2.06215, 8.2486], [0.0, 4.1243, 0.0], [0.0, 6.18645, 2.06215], [2.06215, 4.1243, 2.06215], [2.06215, 6.18645, 0.0], [0.0, 4.1243, 4.1243], [0.0, 6.18645, 6.18645], [2.06215, 4.1243, 6.18645], [2.06215, 6.18645, 4.1243], [0.0, 4.1243, 8.2486], [0.0, 6.18645, 10.31075], [2.06215, 4.1243, 10.31075], [2.06215, 6.18645, 8.2486], [0.0, 8.2486, 0.0], [0.0, 10.31075, 2.06215], [2.06215, 8.2486, 2.06215], [2.06215, 10.31075, 0.0], [0.0, 8.2486, 4.1243], [0.0, 10.31075, 6.18645], [2.06215, 8.2486, 6.18645], [2.06215, 10.31075, 4.1243], [0.0, 8.2486, 8.2486], [0.0, 10.31075, 10.31075], [2.06215, 8.2486, 10.31075], [2.06215, 10.31075, 8.2486], [4.1243, 0.0, 0.0], [4.1243, 2.06215, 2.06215], [6.18645, 0.0, 2.06215], [6.18645, 2.06215, 0.0], [4.1243, 0.0, 4.1243], [4.1243, 2.06215, 6.18645], [6.18645, 0.0, 6.18645], [6.18645, 2.06215, 4.1243], [4.1243, 0.0, 8.2486], [4.1243, 2.06215, 10.31075], [6.18645, 0.0, 10.31075], [6.18645, 2.06215, 8.2486], [4.1243, 4.1243, 0.0], [4.1243, 6.18645, 2.06215], [6.18645, 4.1243, 2.06215], [6.18645, 6.18645, 0.0], [4.1243, 4.1243, 4.1243], [4.1243, 6.18645, 6.18645], [6.18645, 4.1243, 6.18645], [6.18645, 6.18645, 4.1243], [4.1243, 4.1243, 8.2486], [4.1243, 6.18645, 10.31075], [6.18645, 4.1243, 10.31075], [6.18645, 6.18645, 8.2486], [4.1243, 8.2486, 0.0], [4.1243, 10.31075, 2.06215], [6.18645, 8.2486, 2.06215], [6.18645, 10.31075, 0.0], [4.1243, 8.2486, 4.1243], [4.1243, 10.31075, 6.18645], [6.18645, 8.2486, 6.18645], [6.18645, 10.31075, 4.1243], [4.1243, 8.2486, 8.2486], [4.1243, 10.31075, 10.31075], [6.18645, 8.2486, 10.31075], [6.18645, 10.31075, 8.2486], [8.2486, 0.0, 0.0], [8.2486, 2.06215, 2.06215], [10.31075, 0.0, 2.06215], [10.31075, 2.06215, 0.0], [8.2486, 0.0, 4.1243], [8.2486, 2.06215, 6.18645], [10.31075, 0.0, 6.18645], [10.31075, 2.06215, 4.1243], [8.2486, 0.0, 8.2486], [8.2486, 2.06215, 10.31075], [10.31075, 0.0, 10.31075], [10.31075, 2.06215, 8.2486], [8.2486, 4.1243, 0.0], [8.2486, 6.18645, 2.06215], [10.31075, 4.1243, 2.06215], [10.31075, 6.18645, 0.0], [8.2486, 4.1243, 4.1243], [8.2486, 6.18645, 6.18645], [10.31075, 4.1243, 6.18645], [10.31075, 6.18645, 4.1243], [8.2486, 4.1243, 8.2486], [8.2486, 6.18645, 10.31075], [10.31075, 4.1243, 10.31075], [10.31075, 6.18645, 8.2486], [8.2486, 8.2486, 0.0], [8.2486, 10.31075, 2.06215], [10.31075, 8.2486, 2.06215], [10.31075, 10.31075, 0.0], [8.2486, 8.2486, 4.1243], [8.2486, 10.31075, 6.18645], [10.31075, 8.2486, 6.18645], [10.31075, 10.31075, 4.1243], [8.2486, 8.2486, 8.2486], [8.2486, 10.31075, 10.31075], [10.31075, 8.2486, 10.31075], [10.31075, 10.31075, 8.2486]]}, "relaxed_by_dft_angstrom": {"symbols": ["Au", "Au", "Au", "Au", "Au", "Au", "Au", "Au", "Au", "Au", "Au", "Au", "Au", "Au", "Au", "Au", "Au", "Au", "Au", "Au", "Au", "Au", "Au", "Au", "Au", "Au", "Au", "Au", "Au", "Au", "Au", "Au", "Au", "Au", "Au", "Au", "Au", "Au", "Au", "Au", "Au", "Au", "Au", "Au", "Au", "Au", "Au", "Au", "Au", "Au", "Au", "Au", "Au", "Au", "Au", "Au", "Au", "Au", "Au", "Au", "Au", "Au", "Au", "Au", "Au", "Au", "Au", "Au", "Au", "Au", "Au", "Au", "Au", "Au", "Au", "Au", "Au", "Au", "Au", "Au", "Au", "Au", "Au", "Au", "Au", "Au", "Au", "Au", "Au", "Au", "Au", "Au", "Au", "Au", "Au", "Au", "Au", "Au", "Au", "Au", "Au", "Au", "Au", "Au", "Au", "Au", "Au", "Au"], "cell": [[12.3729, 0.0, 0.0], [0.0, 12.3729, 0.0], [0.0, 0.0, 12.3729]], "positions": [[0.0, 0.0, 0.0], [0.0, 2.06215, 2.06215], [2.06215, 0.0, 2.06215], [2.06215, 2.06215, 0.0], [0.0, 0.0, 4.1243], [0.0, 2.06215, 6.18645], [2.06215, 0.0, 6.18645], [2.06215, 2.06215, 4.1243], [0.0, 0.0, 8.2486], [0.0, 2.06215, 10.31075], [2.06215, 0.0, 10.31075], [2.06215, 2.06215, 8.2486], [0.0, 4.1243, 0.0], [0.0, 6.18645, 2.06215], [2.06215, 4.1243, 2.06215], [2.06215, 6.18645, 0.0], [0.0, 4.1243, 4.1243], [0.0, 6.18645, 6.18645], [2.06215, 4.1243, 6.18645], [2.06215, 6.18645, 4.1243], [0.0, 4.1243, 8.2486], [0.0, 6.18645, 10.31075], [2.06215, 4.1243, 10.31075], [2.06215, 6.18645, 8.2486], [0.0, 8.2486, 0.0], [0.0, 10.31075, 2.06215], [2.06215, 8.2486, 2.06215], [2.06215, 10.31075, 0.0], [0.0, 8.2486, 4.1243], [0.0, 10.31075, 6.18645], [2.06215, 8.2486, 6.18645], [2.06215, 10.31075, 4.1243], [0.0, 8.2486, 8.2486], [0.0, 10.31075, 10.31075], [2.06215, 8.2486, 10.31075], [2.06215, 10.31075, 8.2486], [4.1243, 0.0, 0.0], [4.1243, 2.06215, 2.06215], [6.18645, 0.0, 2.06215], [6.18645, 2.06215, 0.0], [4.1243, 0.0, 4.1243], [4.1243, 2.06215, 6.18645], [6.18645, 0.0, 6.18645], [6.18645, 2.06215, 4.1243], [4.1243, 0.0, 8.2486], [4.1243, 2.06215, 10.31075], [6.18645, 0.0, 10.31075], [6.18645, 2.06215, 8.2486], [4.1243, 4.1243, 0.0], [4.1243, 6.18645, 2.06215], [6.18645, 4.1243, 2.06215], [6.18645, 6.18645, 0.0], [4.1243, 4.1243, 4.1243], [4.1243, 6.18645, 6.18645], [6.18645, 4.1243, 6.18645], [6.18645, 6.18645, 4.1243], [4.1243, 4.1243, 8.2486], [4.1243, 6.18645, 10.31075], [6.18645, 4.1243, 10.31075], [6.18645, 6.18645, 8.2486], [4.1243, 8.2486, 0.0], [4.1243, 10.31075, 2.06215], [6.18645, 8.2486, 2.06215], [6.18645, 10.31075, 0.0], [4.1243, 8.2486, 4.1243], [4.1243, 10.31075, 6.18645], [6.18645, 8.2486, 6.18645], [6.18645, 10.31075, 4.1243], [4.1243, 8.2486, 8.2486], [4.1243, 10.31075, 10.31075], [6.18645, 8.2486, 10.31075], [6.18645, 10.31075, 8.2486], [8.2486, 0.0, 0.0], [8.2486, 2.06215, 2.06215], [10.31075, 0.0, 2.06215], [10.31075, 2.06215, 0.0], [8.2486, 0.0, 4.1243], [8.2486, 2.06215, 6.18645], [10.31075, 0.0, 6.18645], [10.31075, 2.06215, 4.1243], [8.2486, 0.0, 8.2486], [8.2486, 2.06215, 10.31075], [10.31075, 0.0, 10.31075], [10.31075, 2.06215, 8.2486], [8.2486, 4.1243, 0.0], [8.2486, 6.18645, 2.06215], [10.31075, 4.1243, 2.06215], [10.31075, 6.18645, 0.0], [8.2486, 4.1243, 4.1243], [8.2486, 6.18645, 6.18645], [10.31075, 4.1243, 6.18645], [10.31075, 6.18645, 4.1243], [8.2486, 4.1243, 8.2486], [8.2486, 6.18645, 10.31075], [10.31075, 4.1243, 10.31075], [10.31075, 6.18645, 8.2486], [8.2486, 8.2486, 0.0], [8.2486, 10.31075, 2.06215], [10.31075, 8.2486, 2.06215], [10.31075, 10.31075, 0.0], [8.2486, 8.2486, 4.1243], [8.2486, 10.31075, 6.18645], [10.31075, 8.2486, 6.18645], [10.31075, 10.31075, 4.1243], [8.2486, 8.2486, 8.2486], [8.2486, 10.31075, 10.31075], [10.31075, 8.2486, 10.31075], [10.31075, 10.31075, 8.2486]]}}, {"cell": "grain with one Se", "site": "in place of one Au, 12 neighbours at 2.79–3.13 Å and the next at 3.91", "energy_from_the_grain_eV": 0.0, "k_mesh": [3, 3, 3], "energy_eV": -1413972.1030837314, "stress_GPa": [[-0.333, 0.0006, 0.0006], [0.0006, -0.328, 0.0009], [0.0006, 0.0009, -0.328]], "total_site_moment_bohr_magnetons": 0.0, "start_made_by": "relaxation in the learned potential PET-OMat", "start_angstrom": {"symbols": ["Se", "Au", "Au", "Au", "Au", "Au", "Au", "Au", "Au", "Au", "Au", "Au", "Au", "Au", "Au", "Au", "Au", "Au", "Au", "Au", "Au", "Au", "Au", "Au", "Au", "Au", "Au", "Au", "Au", "Au", "Au", "Au", "Au", "Au", "Au", "Au", "Au", "Au", "Au", "Au", "Au", "Au", "Au", "Au", "Au", "Au", "Au", "Au", "Au", "Au", "Au", "Au", "Au", "Au", "Au", "Au", "Au", "Au", "Au", "Au", "Au", "Au", "Au", "Au", "Au", "Au", "Au", "Au", "Au", "Au", "Au", "Au", "Au", "Au", "Au", "Au", "Au", "Au", "Au", "Au", "Au", "Au", "Au", "Au", "Au", "Au", "Au", "Au", "Au", "Au", "Au", "Au", "Au", "Au", "Au", "Au", "Au", "Au", "Au", "Au", "Au", "Au", "Au", "Au", "Au", "Au", "Au", "Au"], "cell": [[12.3729, 0.0, 0.0], [0.0, 12.3729, 0.0], [0.0, 0.0, 12.3729]], "positions": [[0.345898, -0.065055, -0.061783], [-0.016446, 2.081359, 2.084631], [2.107055, 0.007654, 2.116635], [2.107055, 2.113363, 0.010926], [-0.006674, 0.003784, 4.119335], [-0.014951, 2.064097, 6.192192], [2.04677, 0.005038, 6.190251], [2.052208, 2.080974, 4.142809], [-0.005085, 0.003379, 8.259773], [-0.016232, 2.086578, 10.295146], [2.133894, 0.00706, 10.245445], [2.055969, 2.085088, 8.235244], [-0.006674, 4.116063, 0.007056], [-0.014951, 6.18892, 2.067369], [2.052208, 4.139536, 2.084246], [2.04677, 6.186979, 0.00831], [-0.012229, 4.139484, 4.142756], [-0.010069, 6.195806, 6.199078], [2.056055, 4.135336, 6.191324], [2.056055, 6.188052, 4.138608], [-0.011501, 4.136808, 8.250517], [-0.013285, 6.188062, 10.323127], [2.057113, 4.138822, 10.304504], [2.058628, 6.187293, 8.248448], [-0.005085, 8.256501, 0.006651], [-0.016232, 10.291874, 2.08985], [2.055969, 8.231972, 2.08836], [2.133894, 10.242173, 0.010332], [-0.011501, 8.247245, 4.14008], [-0.013285, 10.319855, 6.191334], [2.058628, 8.245176, 6.190565], [2.057113, 10.301232, 4.142094], [-0.010434, 8.247283, 8.250555], [-0.016795, 10.281064, 10.284336], [2.060953, 8.23023, 10.300161], [2.060953, 10.296889, 8.233502], [4.148821, 0.003776, 0.007048], [4.142188, 2.078405, 2.081677], [6.188124, 0.005812, 2.07422], [6.188124, 2.070948, 0.009084], [4.117926, 0.005424, 4.141215], [4.120279, 2.074259, 6.189839], [6.160206, 0.005254, 6.194611], [6.189678, 2.070445, 4.135045], [4.124217, 0.005279, 8.240247], [4.148322, 2.083712, 10.307061], [6.187972, 0.005566, 10.315247], [6.191437, 2.071211, 8.249935], [4.117926, 4.137943, 0.008696], [4.120279, 6.186567, 2.077531], [6.189678, 4.131773, 2.073717], [6.160206, 6.191339, 0.008527], [4.125811, 4.131707, 4.134979], [4.127319, 6.189042, 6.192314], [6.189805, 4.130493, 6.192439], [6.189805, 6.189167, 4.133765], [4.1273, 4.131558, 8.249063], [4.122735, 6.185721, 10.309947], [6.191569, 4.133344, 10.314088], [6.19004, 6.188959, 8.251291], [4.124217, 8.236975, 0.008551], [4.148322, 10.303789, 2.086984], [6.191437, 8.246663, 2.074483], [6.187972, 10.311975, 0.008838], [4.1273, 8.245791, 4.13483], [4.122735, 10.306675, 6.188993], [6.19004, 8.248019, 6.192231], [6.191569, 10.310816, 4.136616], [4.12849, 8.245593, 8.248865], [4.153327, 10.29742, 10.300692], [6.192417, 8.244755, 10.312614], [6.192417, 10.309342, 8.248027], [8.256018, 0.004674, 0.007946], [8.24751, 2.065249, 2.068521], [10.305856, 0.005191, 2.065878], [10.305856, 2.062606, 0.008463], [8.22671, 0.005379, 4.141572], [8.245897, 2.065966, 6.19175], [10.299691, 0.005766, 6.191366], [10.300114, 2.061757, 4.131038], [8.227378, 0.005073, 8.247326], [8.245897, 2.066779, 10.320501], [10.299459, 0.004782, 10.316392], [10.298218, 2.061179, 8.252626], [8.22671, 4.1383, 0.008651], [8.245897, 6.188478, 2.069238], [10.300114, 4.127766, 2.065029], [10.299691, 6.188094, 0.009038], [8.25029, 4.12888, 4.132152], [8.252192, 6.189923, 6.193195], [10.305842, 4.126347, 6.194091], [10.305842, 6.190819, 4.129619], [8.2503, 4.128576, 8.253768], [8.244259, 6.188276, 10.319121], [10.296842, 4.129117, 10.324523], [10.305202, 6.190079, 8.259523], [8.227378, 8.244054, 0.008345], [8.245897, 10.317229, 2.070051], [10.298218, 8.249354, 2.064451], [10.299459, 10.31312, 0.008054], [8.2503, 8.250496, 4.131848], [8.244259, 10.315849, 6.191548], [10.305202, 8.256251, 6.193351], [10.296842, 10.321251, 4.132389], [8.249919, 8.25062, 8.253892], [8.243879, 10.315176, 10.318448], [10.294437, 8.24619, 10.323965], [10.294437, 10.320693, 8.249462]]}, "relaxed_by_dft_angstrom": {"symbols": ["Se", "Au", "Au", "Au", "Au", "Au", "Au", "Au", "Au", "Au", "Au", "Au", "Au", "Au", "Au", "Au", "Au", "Au", "Au", "Au", "Au", "Au", "Au", "Au", "Au", "Au", "Au", "Au", "Au", "Au", "Au", "Au", "Au", "Au", "Au", "Au", "Au", "Au", "Au", "Au", "Au", "Au", "Au", "Au", "Au", "Au", "Au", "Au", "Au", "Au", "Au", "Au", "Au", "Au", "Au", "Au", "Au", "Au", "Au", "Au", "Au", "Au", "Au", "Au", "Au", "Au", "Au", "Au", "Au", "Au", "Au", "Au", "Au", "Au", "Au", "Au", "Au", "Au", "Au", "Au", "Au", "Au", "Au", "Au", "Au", "Au", "Au", "Au", "Au", "Au", "Au", "Au", "Au", "Au", "Au", "Au", "Au", "Au", "Au", "Au", "Au", "Au", "Au", "Au", "Au", "Au", "Au", "Au"], "cell": [[12.3729, 0.0, 0.0], [0.0, 12.3729, 0.0], [0.0, 0.0, 12.3729]], "positions": [[0.237845, -0.041237, -0.037965], [-0.013572, 2.082574, 2.085846], [2.092735, 0.006372, 2.110931], [2.092735, 2.107659, 0.009644], [-0.007333, 0.004001, 4.128813], [-0.003977, 2.06779, 6.191495], [2.061624, 0.00339, 6.192565], [2.060297, 2.073991, 4.137238], [-0.008032, 0.004439, 8.250206], [-0.016599, 2.088826, 10.294659], [2.102634, 0.008518, 10.26669], [2.061121, 2.077631, 8.244777], [-0.007333, 4.125541, 0.007273], [-0.003977, 6.188223, 2.071062], [2.060297, 4.133965, 2.077263], [2.061624, 6.189293, 0.006662], [-0.005751, 4.13817, 4.141442], [-0.007481, 6.191989, 6.195261], [2.062301, 4.130135, 6.191165], [2.062301, 6.187893, 4.133407], [-0.00569, 4.137201, 8.245891], [-0.003643, 6.188806, 10.31561], [2.061722, 4.135128, 10.309476], [2.062815, 6.188686, 8.251365], [-0.008032, 8.246934, 0.007711], [-0.016599, 10.291387, 2.092098], [2.061121, 8.241505, 2.080903], [2.102634, 10.263418, 0.01179], [-0.00569, 8.242619, 4.140473], [-0.003643, 10.312338, 6.192078], [2.062815, 8.248093, 6.191958], [2.061722, 10.306204, 4.1384], [-0.005653, 8.244955, 8.248227], [-0.019944, 10.286458, 10.28973], [2.062431, 8.24235, 10.307531], [2.062431, 10.304259, 8.245622], [4.142813, 0.004117, 0.007389], [4.135659, 2.071787, 2.075059], [6.191005, 0.003729, 2.072525], [6.191005, 2.069253, 0.007001], [4.129015, 0.003723, 4.137279], [4.127309, 2.069743, 6.191533], [6.17653, 0.004127, 6.194233], [6.19069, 2.070071, 4.132332], [4.12782, 0.003889, 8.249695], [4.137167, 2.075413, 10.311647], [6.189874, 0.003538, 10.313335], [6.190253, 2.070598, 8.25144], [4.129015, 4.134007, 0.006995], [4.127309, 6.188261, 2.073015], [6.19069, 4.12906, 2.073343], [6.17653, 6.190961, 0.007399], [4.126423, 4.129771, 4.133043], [4.120634, 6.189355, 6.192627], [6.184168, 4.128648, 6.192223], [6.184168, 6.188951, 4.13192], [4.126939, 4.130839, 8.251275], [4.127999, 6.18863, 10.312933], [6.191311, 4.129852, 10.313044], [6.184128, 6.189014, 8.253862], [4.12782, 8.246422, 0.007161], [4.137167, 10.308375, 2.078685], [6.190253, 8.248168, 2.07387], [6.189874, 10.310063, 0.00681], [4.126939, 8.248003, 4.134111], [4.127999, 10.309661, 6.191902], [6.184128, 8.25059, 6.192286], [6.191311, 10.309772, 4.133124], [4.127294, 8.24781, 8.251082], [4.137304, 10.306075, 10.309347], [6.190681, 8.24751, 10.312319], [6.190681, 10.309047, 8.250782], [8.254896, 0.003655, 0.006927], [8.249598, 2.065946, 2.069218], [10.29968, 0.004105, 2.072021], [10.29968, 2.068749, 0.007377], [8.234404, 0.00422, 4.144506], [8.248864, 2.069994, 6.191344], [10.306164, 0.003974, 6.191261], [10.304864, 2.06479, 4.131507], [8.23424, 0.003992, 8.241337], [8.247552, 2.06771, 10.316721], [10.291014, 0.004634, 10.307643], [10.302607, 2.066009, 8.250452], [8.234404, 4.141234, 0.007492], [8.248864, 6.188071, 2.073267], [10.304864, 4.128235, 2.068062], [10.306164, 6.187989, 0.007246], [8.247147, 4.128544, 4.131816], [8.243375, 6.189313, 6.192585], [10.303211, 4.128258, 6.19196], [10.303211, 6.188688, 4.131531], [8.246357, 4.129145, 8.252573], [8.248726, 6.187835, 10.313378], [10.302641, 4.129653, 10.318575], [10.303176, 6.188903, 8.253739], [8.23424, 8.238065, 0.007264], [8.247552, 10.313449, 2.070982], [10.302607, 8.247179, 2.069281], [10.291014, 10.304371, 0.007906], [8.246357, 8.249301, 4.132417], [8.248726, 10.310106, 6.191107], [10.303176, 8.250467, 6.192175], [10.302641, 10.315303, 4.132925], [8.245566, 8.248569, 8.251841], [8.245711, 10.311536, 10.314808], [10.30016, 8.246066, 10.317708], [10.30016, 10.314436, 8.249338]]}}, {"cell": "close-packed stack, pure, with no fault", "dft_version": "0.2.0", "k_mesh": [15, 15, 5], "energy_eV": -315924.10330173257, "stress_GPa": [[-0.015, 0.0, -0.0], [0.0, -0.015, -0.0], [-0.0, -0.0, -0.097]], "total_site_moment_bohr_magnetons": 0.0, "start_made_by": "the ideal lattice", "start_angstrom": {"symbols": ["Au", "Au", "Au", "Au", "Au", "Au", "Au", "Au", "Au", "Au", "Au", "Au", "Au", "Au", "Au", "Au", "Au", "Au", "Au", "Au", "Au", "Au", "Au", "Au"], "cell": [[5.832217, -0.0, -0.0], [2.916108, 5.050848, -0.0], [0.0, -0.0, 14.285955]], "positions": [[0.0, 0.0, 0.0], [1.458054, 2.525424, -0.0], [2.916108, -0.0, -0.0], [4.374163, 2.525424, -0.0], [1.458054, 0.841808, 2.380993], [2.916108, 3.367232, 2.380993], [4.374163, 0.841808, 2.380993], [5.832217, 3.367232, 2.380993], [2.916108, 1.683616, 4.761985], [4.374163, 4.20904, 4.761985], [5.832217, 1.683616, 4.761985], [7.290271, 4.20904, 4.761985], [4.374163, 2.525424, 7.142978], [2.916108, -0.0, 7.142978], [1.458054, 2.525424, 7.142978], [-0.0, -0.0, 7.142978], [5.832217, 3.367232, 9.52397], [4.374163, 0.841808, 9.52397], [2.916108, 3.367232, 9.52397], [1.458054, 0.841808, 9.52397], [7.290271, 4.20904, 11.904963], [5.832217, 1.683616, 11.904963], [4.374163, 4.20904, 11.904963], [2.916108, 1.683616, 11.904963]]}, "relaxed_by_dft_angstrom": {"symbols": ["Au", "Au", "Au", "Au", "Au", "Au", "Au", "Au", "Au", "Au", "Au", "Au", "Au", "Au", "Au", "Au", "Au", "Au", "Au", "Au", "Au", "Au", "Au", "Au"], "cell": [[5.832217, 0.0, 0.0], [2.916108, 5.050848, 0.0], [0.0, 0.0, 14.285955]], "positions": [[0.0, 0.0, 0.0], [1.458054, 2.525424, 0.0], [2.916109, 0.0, 0.0], [4.374163, 2.525424, 0.0], [1.458054, 0.841808, 2.380993], [2.916108, 3.367232, 2.380993], [4.374163, 0.841808, 2.380993], [5.832217, 3.367232, 2.380993], [2.916108, 1.683616, 4.761985], [4.374162, 4.20904, 4.761985], [5.832217, 1.683616, 4.761985], [7.290271, 4.20904, 4.761985], [4.374163, 2.525424, 7.142978], [2.916109, 0.0, 7.142978], [1.458054, 2.525424, 7.142978], [0.0, 0.0, 7.142978], [5.832217, 3.367232, 9.52397], [4.374163, 0.841808, 9.52397], [2.916108, 3.367232, 9.52397], [1.458054, 0.841808, 9.52397], [7.290271, 4.20904, 11.904963], [5.832217, 1.683616, 11.904963], [4.374162, 4.20904, 11.904963], [2.916108, 1.683616, 11.904963]]}}, {"cell": "close-packed stack, pure, with a fault", "dft_version": "0.2.0", "k_mesh": [15, 15, 5], "energy_eV": -315924.04367956345, "stress_GPa": [[0.1428, 0.0055, 0.0061], [0.0055, 0.1492, -0.0035], [0.0061, -0.0035, -0.6227]], "total_site_moment_bohr_magnetons": 0.0, "start_made_by": "the ideal lattice", "start_angstrom": {"symbols": ["Au", "Au", "Au", "Au", "Au", "Au", "Au", "Au", "Au", "Au", "Au", "Au", "Au", "Au", "Au", "Au", "Au", "Au", "Au", "Au", "Au", "Au", "Au", "Au"], "cell": [[5.832217, -0.0, -0.0], [2.916108, 5.050848, -0.0], [-1.458054, 0.841808, 14.285955]], "positions": [[0.0, 0.0, 0.0], [1.458054, 2.525424, -0.0], [2.916108, -0.0, -0.0], [4.374163, 2.525424, -0.0], [1.458054, 0.841808, 2.380993], [2.916108, 3.367232, 2.380993], [4.374163, 0.841808, 2.380993], [5.832217, 3.367232, 2.380993], [2.916108, 1.683616, 4.761985], [4.374163, 4.20904, 4.761985], [5.832217, 1.683616, 4.761985], [7.290271, 4.20904, 4.761985], [4.374163, 2.525424, 7.142978], [5.832217, 5.050848, 7.142978], [1.458054, 2.525424, 7.142978], [2.916108, 5.050848, 7.142978], [5.832217, 3.367232, 9.52397], [4.374163, 0.841808, 9.52397], [2.916108, 3.367232, 9.52397], [1.458054, 0.841808, 9.52397], [1.458054, 4.20904, 11.904963], [0.0, 1.683616, 11.904963], [4.374163, 4.20904, 11.904963], [2.916108, 1.683616, 11.904963]]}, "relaxed_by_dft_angstrom": {"symbols": ["Au", "Au", "Au", "Au", "Au", "Au", "Au", "Au", "Au", "Au", "Au", "Au", "Au", "Au", "Au", "Au", "Au", "Au", "Au", "Au", "Au", "Au", "Au", "Au"], "cell": [[5.832217, 0.0, 0.0], [2.916108, 5.050848, 0.0], [-1.458054, 0.841808, 14.285955]], "positions": [[-7.6e-05, 4.4e-05, 0.008715], [1.457978, 2.525468, 0.008715], [2.916033, 4.4e-05, 0.008715], [4.374087, 2.525468, 0.008715], [1.45807, 0.841799, 2.394103], [2.916124, 3.367223, 2.394103], [4.374178, 0.841799, 2.394103], [5.832232, 3.367223, 2.394103], [2.916099, 1.683621, 4.766628], [4.374153, 4.209045, 4.766628], [5.832208, 1.683621, 4.766628], [7.290262, 4.209045, 4.766628], [4.374172, 2.525419, 7.138335], [5.832226, 5.050843, 7.138335], [1.458063, 2.525419, 7.138335], [2.916117, 5.050843, 7.138335], [5.832201, 3.367241, 9.51086], [4.374147, 0.841817, 9.51086], [2.916093, 3.367241, 9.51086], [1.458039, 0.841817, 9.51086], [1.45813, 4.208996, 11.896248], [7.6e-05, 1.683572, 11.896248], [4.374238, 4.208996, 11.896248], [2.916184, 1.683572, 11.896248]]}}, {"cell": "close-packed stack, one Se, with no fault", "k_mesh": [11, 11, 4], "energy_eV": -308237.5760762121, "stress_GPa": [[0.2378, -0.0, 0.0], [-0.0, 0.2378, 0.0], [0.0, 0.0, 0.2493]], "total_site_moment_bohr_magnetons": 0.0, "start_made_by": "relaxation in the learned potential PET-OMat", "start_angstrom": {"symbols": ["Se", "Au", "Au", "Au", "Au", "Au", "Au", "Au", "Au", "Au", "Au", "Au", "Au", "Au", "Au", "Au", "Au", "Au", "Au", "Au", "Au", "Au", "Au", "Au"], "cell": [[5.856258, 0.0, 0.0], [2.928129, 5.071669, 0.0], [0.0, 0.0, 14.344845]], "positions": [[-0.012626, -0.014482, -0.318026], [1.456431, 2.51847, 0.051612], [2.915503, -0.008718, 0.051612], [4.374575, 2.51847, 0.051612], [1.450832, 0.830445, 2.444425], [2.915503, 3.367332, 2.444425], [4.380175, 0.830445, 2.444425], [5.843632, 3.36663, 2.418483], [2.915503, 1.676074, 4.839404], [4.377935, 4.212851, 4.799733], [5.843632, 1.674188, 4.799733], [7.30933, 4.212851, 4.799733], [4.38763, 2.526007, 7.171107], [2.915503, -0.023792, 7.171107], [1.443376, 2.526007, 7.171107], [-0.012626, -0.014482, 7.181626], [5.843632, 3.36663, 9.558053], [4.371737, 0.835317, 9.532153], [2.915503, 3.357588, 9.532153], [1.459269, 0.835317, 9.532153], [7.282263, 4.197224, 11.89405], [5.843632, 1.705442, 11.89405], [4.405001, 4.197224, 11.89405], [2.915503, 1.676074, 11.956067]]}, "relaxed_by_dft_angstrom": {"symbols": ["Se", "Au", "Au", "Au", "Au", "Au", "Au", "Au", "Au", "Au", "Au", "Au", "Au", "Au", "Au", "Au", "Au", "Au", "Au", "Au", "Au", "Au", "Au", "Au"], "cell": [[5.856258, 0.0, 0.0], [2.928129, 5.071669, 0.0], [0.0, 0.0, 14.344845]], "positions": [[-0.012626, -0.014482, -0.287623], [1.456262, 2.518567, 0.04944], [2.915503, -0.008913, 0.04944], [4.374744, 2.518567, 0.04944], [1.452641, 0.83149, 2.436581], [2.915503, 3.365242, 2.436581], [4.378366, 0.83149, 2.436581], [5.843632, 3.36663, 2.406989], [2.915503, 1.676074, 4.837876], [4.377901, 4.212871, 4.791473], [5.843632, 1.67415, 4.791473], [7.309363, 4.212871, 4.791473], [4.386183, 2.525172, 7.16977], [2.915503, -0.022122, 7.16977], [1.444823, 2.525172, 7.16977], [-0.012626, -0.014482, 7.176954], [5.843632, 3.36663, 9.548341], [4.373482, 0.834309, 9.541275], [2.915503, 3.359603, 9.541275], [1.457524, 0.834309, 9.541275], [7.280349, 4.196119, 11.900832], [5.843632, 1.707653, 11.900832], [4.406916, 4.196119, 11.900832], [2.915503, 1.676074, 11.964195]]}}, {"cell": "close-packed stack, one Se in layer 1 from a fault", "k_mesh": [11, 11, 4], "energy_eV": -308237.5985564549, "stress_GPa": [[0.4753, -0.0018, -0.0425], [-0.0018, 0.4732, 0.0245], [-0.0425, 0.0245, 0.2805]], "total_site_moment_bohr_magnetons": 0.0, "start_made_by": "relaxation in the learned potential PET-OMat", "start_angstrom": {"symbols": ["Se", "Au", "Au", "Au", "Au", "Au", "Au", "Au", "Au", "Au", "Au", "Au", "Au", "Au", "Au", "Au", "Au", "Au", "Au", "Au", "Au", "Au", "Au", "Au"], "cell": [[5.856258, 0.0, 0.0], [2.928129, 5.071669, 0.0], [-1.464065, 0.845278, 14.344845]], "positions": [[-0.015129, 0.017395, -0.232835], [1.464515, 2.544234, 0.049035], [2.916962, 0.024822, 0.049593], [4.372613, 2.546084, 0.049593], [1.457416, 0.859841, 2.455102], [2.919692, 3.392579, 2.455102], [4.385084, 0.858042, 2.453419], [5.850001, 3.393385, 2.418438], [2.924584, 1.701263, 4.84113], [4.387952, 4.237499, 4.802694], [5.849384, 1.70268, 4.812357], [7.313885, 4.239271, 4.812357], [4.389706, 2.554917, 7.181814], [5.845987, 5.077271, 7.181814], [1.45509, 2.549675, 7.179157], [2.92699, 5.080986, 7.186044], [5.8428, 3.397542, 9.55657], [4.383612, 0.858892, 9.5215], [2.926733, 3.396345, 9.554616], [1.457674, 0.85186, 9.554616], [1.454337, 4.222469, 11.897076], [0.006032, 1.71393, 11.897076], [4.381027, 4.241497, 11.99501], [2.902929, 1.713765, 11.898069]]}, "relaxed_by_dft_angstrom": {"symbols": ["Se", "Au", "Au", "Au", "Au", "Au", "Au", "Au", "Au", "Au", "Au", "Au", "Au", "Au", "Au", "Au", "Au", "Au", "Au", "Au", "Au", "Au", "Au", "Au"], "cell": [[5.856258, 0.0, 0.0], [2.928129, 5.071669, 0.0], [-1.464065, 0.845278, 14.344845]], "positions": [[0.000229, 0.008527, -0.203185], [1.464884, 2.544021, 0.045873], [2.917851, 0.024669, 0.053719], [4.37319, 2.545391, 0.053719], [1.456471, 0.862145, 2.456248], [2.917224, 3.392245, 2.456248], [4.382811, 0.859355, 2.451574], [5.848022, 3.394527, 2.397375], [2.921599, 1.702986, 4.841012], [4.388432, 4.237222, 4.798346], [5.84787, 1.706601, 4.804441], [7.309732, 4.238622, 4.804441], [4.389042, 2.552138, 7.178859], [5.848063, 5.079236, 7.178859], [1.453878, 2.550375, 7.182567], [2.923488, 5.083008, 7.17705], [5.839291, 3.399568, 9.553025], [4.383595, 0.858902, 9.53584], [2.929012, 3.396632, 9.55134], [1.458565, 0.849743, 9.55134], [1.456141, 4.218773, 11.896507], [0.010135, 1.714216, 11.896507], [4.381974, 4.24095, 11.993526], [2.898377, 1.716393, 11.914119]]}}, {"cell": "close-packed stack, one Se in layer 2 from a fault", "k_mesh": [11, 11, 4], "energy_eV": -308237.5478850911, "stress_GPa": [[0.4941, -0.0054, -0.0405], [-0.0054, 0.4879, 0.0234], [-0.0405, 0.0234, -0.014]], "total_site_moment_bohr_magnetons": 0.0, "start_made_by": "relaxation in the learned potential PET-OMat", "start_angstrom": {"symbols": ["Au", "Au", "Au", "Au", "Se", "Au", "Au", "Au", "Au", "Au", "Au", "Au", "Au", "Au", "Au", "Au", "Au", "Au", "Au", "Au", "Au", "Au", "Au", "Au"], "cell": [[5.856258, 0.0, 0.0], [2.928129, 5.071669, 0.0], [-1.464065, 0.845278, 14.344845]], "positions": [[0.006738, 0.014954, -0.070062], [1.471269, 2.551597, -0.070062], [2.934573, 0.015663, -0.065991], [4.398146, 2.551781, -0.051217], [1.45869, 0.867764, 2.610534], [2.929902, 3.399472, 2.331098], [4.39535, 0.858611, 2.331804], [5.863076, 3.400787, 2.331804], [2.952876, 1.719129, 4.809602], [4.396608, 4.219748, 4.809602], [5.840689, 1.718928, 4.814046], [7.323967, 4.24367, 4.754679], [4.397812, 2.551974, 7.151547], [5.867165, 5.084755, 7.170375], [1.470311, 2.558644, 7.170609], [2.928284, 5.083929, 7.170609], [5.859067, 3.394493, 9.528878], [4.398796, 0.86523, 9.528878], [2.938273, 3.394639, 9.528226], [1.470687, 0.860837, 9.527382], [1.472356, 4.240987, 11.890814], [0.007147, 1.705812, 11.902209], [4.395606, 4.241836, 11.898532], [2.933245, 1.708953, 11.898532]]}, "relaxed_by_dft_angstrom": {"symbols": ["Au", "Au", "Au", "Au", "Se", "Au", "Au", "Au", "Au", "Au", "Au", "Au", "Au", "Au", "Au", "Au", "Au", "Au", "Au", "Au", "Au", "Au", "Au", "Au"], "cell": [[5.856258, 0.0, 0.0], [2.928129, 5.071669, 0.0], [-1.464065, 0.845278, 14.344845]], "positions": [[-0.017905, 0.004334, -0.060326], [1.468145, 2.578248, -0.060326], [2.954962, 0.003891, -0.075453], [4.398341, 2.551669, 0.00122], [1.47591, 0.857822, 2.141085], [2.93752, 3.395074, 2.420252], [4.395921, 0.86706, 2.42123], [5.856045, 3.396069, 2.42123], [2.935931, 1.709195, 4.81443], [4.396739, 4.239389, 4.81443], [5.861377, 1.706984, 4.810103], [7.326081, 4.242449, 4.775583], [4.397644, 2.552071, 7.203993], [5.861738, 5.087888, 7.158722], [1.467821, 2.553021, 7.164269], [2.931909, 5.088897, 7.164269], [5.866084, 3.402514, 9.534811], [4.395359, 0.855143, 9.534811], [2.926989, 3.401154, 9.537856], [1.470414, 0.860995, 9.535679], [1.472919, 4.240662, 11.922711], [0.002654, 1.708407, 11.900527], [4.393214, 4.23863, 11.91066], [2.934826, 1.712627, 11.91066]]}}, {"cell": "close-packed stack, one Se in layer 3 from a fault", "k_mesh": [11, 11, 4], "energy_eV": -308237.49845609604, "stress_GPa": [[0.4025, -0.0019, -0.0522], [-0.0019, 0.4003, 0.0302], [-0.0522, 0.0302, -0.2]], "total_site_moment_bohr_magnetons": 0.0, "start_made_by": "relaxation in the learned potential PET-OMat", "start_angstrom": {"symbols": ["Au", "Au", "Au", "Au", "Au", "Au", "Au", "Au", "Se", "Au", "Au", "Au", "Au", "Au", "Au", "Au", "Au", "Au", "Au", "Au", "Au", "Au", "Au", "Au"], "cell": [[5.856258, 0.0, 0.0], [2.928129, 5.071669, 0.0], [-1.464065, 0.845278, 14.344845]], "positions": [[0.005473, 0.016223, -0.011663], [1.463534, 2.555524, -0.046435], [2.931999, 0.009497, -0.040223], [4.40269, 2.55681, -0.040223], [1.443229, 0.848433, 2.326697], [2.931765, 3.426654, 2.326697], [4.422874, 0.846948, 2.324286], [5.859962, 3.398357, 2.377957], [2.933808, 1.706661, 4.455832], [4.40309, 4.239483, 4.81686], [5.86117, 1.712987, 4.815036], [7.320139, 4.239996, 4.815036], [4.39633, 2.551479, 7.205327], [5.861564, 5.089339, 7.205327], [1.471621, 2.550855, 7.202953], [2.933795, 5.087781, 7.178627], [5.8655, 3.39516, 9.587614], [4.397582, 0.86155, 9.557127], [2.931798, 3.395718, 9.557776], [1.470036, 0.863872, 9.557776], [1.472491, 4.24949, 11.935574], [0.000995, 1.700784, 11.935574], [4.393221, 4.245181, 11.916233], [2.935969, 1.705413, 11.942649]]}, "relaxed_by_dft_angstrom": {"symbols": ["Au", "Au", "Au", "Au", "Au", "Au", "Au", "Au", "Se", "Au", "Au", "Au", "Au", "Au", "Au", "Au", "Au", "Au", "Au", "Au", "Au", "Au", "Au", "Au"], "cell": [[5.856258, 0.0, 0.0], [2.928129, 5.071669, 0.0], [-1.464065, 0.845278, 14.344845]], "positions": [[0.004685, 0.016678, -0.028889], [1.46526, 2.554527, -0.032785], [2.929761, 0.010754, -0.026049], [4.400483, 2.558119, -0.026049], [1.438912, 0.848587, 2.340201], [2.929474, 3.430315, 2.340201], [4.423357, 0.846669, 2.328955], [5.861874, 3.397253, 2.392877], [2.944546, 1.700461, 4.497611], [4.40223, 4.239979, 4.810449], [5.860486, 1.713697, 4.815434], [7.319183, 4.240234, 4.815434], [4.398114, 2.554048, 7.197219], [5.860231, 5.08651, 7.197219], [1.469889, 2.551855, 7.191314], [2.933691, 5.087841, 7.162212], [5.863004, 3.396601, 9.585852], [4.397914, 0.861359, 9.540246], [2.932323, 3.396673, 9.544844], [1.469472, 0.862941, 9.544844], [1.474825, 4.246891, 11.925954], [0.004412, 1.700062, 11.925954], [4.391995, 4.245888, 11.926101], [2.934514, 1.706253, 11.933267]]}}], "run_times": ["r²SCAN equation of state in the DFT code (1 atoms): 14 s on 16 vCPUs (Intel Xeon).", "vibrations with the learned potential PET-OMat (108 atoms): 68 s on 16 vCPUs (Intel Xeon).", "search for sites, and vibrations, with the learned potential PET-OMat (108 atoms): 122 s on 16 vCPUs (Intel Xeon).", "r²SCAN relaxation, 8 runs (24 to 108 atoms): 36 to 714 s each on 16 vCPUs (AMD EPYC).", "r²SCAN relaxation (24 atoms): 57 s on 60 vCPUs (AMD EPYC).", "search for states of lower symmetry with the learned potential PET-OMat (24 atoms): 29 s on 16 vCPUs (AMD EPYC)."]}